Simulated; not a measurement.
{"formula": "ThTe2Cl2", "space_group": "C2/m", "property": "optical response and colour of a metal", "method": {"name": "r²SCAN+rVV10", "program": "dft", "known_error": "In our tests on 21 metals, its reflectance near 633 nm missed the measured one by 4 percentage points in the median, but by 19 to 28 in copper, TiN and AuAl₂, and in an earlier test by 38 in VN."}, "notes": ["The spectrum is that of independent particles, without local fields or spin–orbit coupling. The free electrons' damping isn't calculated, but taken as 0.1 eV. The transitions between bands are smeared by 0.1 eV, and their lifetimes, which would smooth peaks and dips, are left out.", "The lowest plasmon is taken as the first energy at which ε₁ rises through zero with an ε₂ under 2, or under 5 if that zero is sharp. The strongest peak of energy loss can lie far higher."], "caution": "The crystal's structure or ground state is in some doubt; see the notes after the results.", "structure": {"cell": {"a": 7.052, "b": 13.891, "c": 7.117, "beta": 114.04}, "sites": [["Th", "4g", 0, 0.1512, 0], ["Te", "4i", 0.1374, 0, 0.3767], ["Te", "4i", 0.379, 0, 0.1357], ["Cl", "8j", 0.2061, 0.2188, 0.7546]], "relaxed_in": "r²SCAN+rVV10", "starting_structure": "a calculated one, made by putting other elements into a structure from the Materials Project or the Crystallography Open Database and relaxing it with the learned potential PET-OMat"}, "values": {"unscreened_plasma_energy_of_free_electrons_eV": 3.16, "least_unscreened_plasma_energy_over_polarisations_eV": 0.08, "polarisation_of_plasmon_and_onset": "in the direction in which the crystal conducts best", "lowest_plasmon_eV": 0.86, "interband_onset_eV": 0.88, "width_of_clear_window_above_plasmon_eV": 0.01, "reflectance_percent": {"450 nm": 29, "550 nm": 36, "633 nm": 36, "650 nm": 35}, "permittivity_at_633_nm": {"ε1": 1.1, "ε2": 3.4}, "interband_ε2": {"0.5 eV": 0.06, "0.75 eV": 0.09, "1 eV": 6.6, "1.25 eV": 15, "1.5 eV": 6.0, "2 eV": 3.2, "3 eV": 2.7, "5 eV": 4.2}, "colour_CIELAB": {"L*": 66, "a*": 0, "b*": 9, "C*": 9}, "sunlight_absorbed_by_an_opaque_piece_percent": 65, "daylight_through_a_10_nm_film_percent": 61, "width_of_hyperbolic_range_eV": 0.53, "absorption_of_a_small_sphere_in_water_um2_per_um3": {"400 to 700 nm": 18, "700 to 1350 nm": 3.8}, "mean_interband_ε2_from_800_to_2500_nm": 6.8}, "ground_state": {"method": "r²SCAN+rVV10", "program": "dft", "energy_above_hull_meV_per_atom": 44, "magnetic_order": "none"}, "notes_on_the_results": {"notes": ["A reflectance is a flat surface's at normal incidence, and the colour is that of its mirror reflection in daylight. They and ε are means over polarisations. The film is free-standing, and the sunlight is AM1.5G. The sphere is far smaller than the wavelength, and a value for a range is a mean over photon energy.", "The crystal is so anisotropic that the film is calculated from the whole tensor of ε, and not from its mean. The film's value is the daylight that passes through flat grains which are much wider than the wavelength, averaged over all their orientations, for unpolarised light that falls face on. A single crystal 10 nm thick would pass 47 to 77%, depending on its orientation. A film whose grains are far smaller than its thickness would pass 58%, by Bruggeman's effective medium. We haven't tested either model of the grains against a measured film, and grains of a size between them can give a value outside both.", "The free electrons' plasma energy is 3.16 eV (5.0 at 33° from c, 2.2 at 57° from a and 0.1 along b). The plasmon is given for light polarised in the direction in which the crystal conducts best. With the transitions between bands, the lowest plasmon lies at 0.86 eV, where that polarisation's ε₁ rises through zero and ε₂, with the free electrons' part, is 4.6. With such a loss a zero counts only if its width is under a fifth of its energy, and this one's width is 0.05 eV, which depends on the assumed damping.", "Up to 8 eV, the mean ε₂ of the transitions between bands has local peaks of 22 at 1.2 eV, 4.2 at 3.6 eV and 5.8 at 6.0 eV. For light polarised in the direction in which the crystal conducts best, the ε₂ of the transitions between bands first reaches 1 at 0.88 eV. It stays under 1 from the plasmon up to 0.88 eV, which is a clear window of 0.01 eV, less than the transitions are smeared by.", "At 633 nm, by axis, ε is −10 + 8.8i at 32° from c, 6.5 + 1.3i at 56° from a and 6.9 + 0.16i along b. Depending on the polarisation, the reflectance runs from 20 to 69%, a contrast of 50 points by the unrounded values.", "Between 0.5 and 5 eV, a small sphere of it in water absorbs with its most prominent peak at 3.76 eV, where its cross-section for each volume is 38 μm² per μm³ and ε is −1.2 + 3.1i for the polarisation that absorbs most. The sphere's plasmon needs ε₁ near −3.5 and a small ε₂.", "From 0.3 eV, the lowest energy that is looked at, to 0.83 eV the crystal is hyperbolic: ε₁ is negative for one polarisation and positive for another, and in both larger in size than ε₂. The loss matters least at 0.57 eV, where ε is −53 + 13i at 33° from c and 6.0 + 0.01i along b. Its upper end is set by the negative ε₁, and just beyond it ε is −4.0 + 4.6i at 30° from c. The next widest such range is from 1.89 to 2.35 eV.", "The remaining notes are on the crystal's structure and ground state.", "The crystal's strongest bonds, judged by their lengths, formed layers before its relaxation, and now form a three-dimensional network."]}, "run_times": {"this_property": ["r²SCAN+rVV10 single point with independent-particle optics (10 atoms, 192 k-points, 48-point k-mesh for the optics, 169 bands, k·p interpolation between the k-points): 43 s on 16 vCPUs (AMD EPYC)."]}}